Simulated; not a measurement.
{"formula": "MgHgBr2", "space_group": "R-3m", "property": "spin–orbit splittings at the band edges", "method": {"name": "r²SCAN with spin–orbit coupling", "program": "dft", "known_error": "In our tests on 11 semiconductors with no atom heavier than tellurium, r²SCAN's split-off energies were typically 5% under the measured ones (in Carrier and Wei, arXiv:cond-mat/0403409), while its gaps are usually too narrow, and its spin splittings have had only one test against measurement (Sakano et al., arXiv:1205.3005)."}, "notes": ["The bands, and so the gap, were made self-consistent with spin–orbit coupling, with no atom moved.", "The crystal has an inversion, which with time reversal keeps every level twofold, so no band's spins are split.", "Coordinates of k are in the reciprocal axes of the conventional cell.", "The remaining notes are on the crystal's structure and ground state.", "The gap of a halide in r²SCAN+rVV10 is typically 25 to 35% too narrow, by our tests.", "With spin–orbit coupling a gap in r²SCAN+rVV10 is usually too narrow, so it needn't be nearer the real one than the gap without."], "caution": "The crystal's structure or ground state is in some doubt; see the notes after the results.", "structure": {"cell": {"a": 3.767, "c": 31.182}, "sites": [["Mg", "3a", 0, 0, 0], ["Hg", "3b", 0, 0, 0.5], ["Br", "6c", 0, 0, 0.3821]], "relaxed_in": "r²SCAN+rVV10", "starting_structure": "a calculated one from the Alexandria database"}, "values": {"r²SCAN_gap_without_the_coupling_eV": 2.49, "r²SCAN_gap_with_the_coupling_eV": 2.38, "valence_top_at": "near k = (0.33, 0.33, 0)", "conduction_bottom_at": "zone-boundary point k = (0.5, 0, 0.5)", "valence_spin_splitting_meV": 0, "valence_spin_splitting_coefficient_α_eV_Å": 0, "conduction_spin_splitting_meV": 0, "conduction_spin_splitting_coefficient_α_eV_Å": 0}, "ground_state": {"method": "r²SCAN+rVV10", "program": "dft", "energy_above_hull_meV_per_atom": 104, "magnetic_order": "none"}, "notes_on_the_results": {"notes": ["Without the coupling, neither edge is a threefold level that lies clear of the other bands, so no split-off energy is given.", "The remaining notes are on the crystal's structure and ground state.", "The crystal's strongest bonds, judged by their lengths, formed layers before its relaxation, and now form a three-dimensional network."]}, "run_times": {"this_property": ["r²SCAN single point, 2 runs (4 atoms): 7 s (100 k-points) and 10 s (432 k-points) on 4 vCPUs (Intel Xeon).", "r²SCAN single point with band energies, 2 runs (4 atoms, 100 k-points): 7 s (bands at 40 k-points) and 12 s (bands at 61 k-points) on 4 vCPUs (Intel Xeon).", "r²SCAN+SOC single point with band energies (4 atoms, 100 k-points, with a search for the band edges over many further k-points): 7 s on 16 vCPUs (Intel Xeon).", "Together these used 4.3 vCPU-minutes."]}}